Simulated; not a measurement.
{"formula": "CaAcRhZn", "space_group": "Amm2", "property": "relaxed structure and formation energy", "method": {"name": "r²SCAN", "program": "dft", "known_error": "On alloys and other crystals with few anions or none in our tests, it missed measured formation enthalpies by 0.05 eV per atom and volumes by 1.5% on average."}, "notes": ["A learned potential took the relaxation's first steps, and DFT finished it. No distortion of lower symmetry was looked for, except any that an order of spins or orbitals brings, so the crystal may be unstable against one.", "The values with spin–orbit coupling rest on a further run, with no atom moved. All the others leave it out.", "The hull is built from a list of measured and predicted phases of these elements, in the same method. Most of those were relaxed by a learned potential and then loosely by DFT, which in a few left the potential's cell as it was.", "In our tests the cohesive energies of 22 transition metals missed by 0.4 eV per atom on average, and a compound carries its elements' errors in proportion.", "The states at the Fermi level are averaged over about 0.1 eV.", "The formation energy is relative to fcc Ca, fcc Ac, fcc Rh and hcp Zn.", "Our list of phases has no other structure of this formula, so none was compared.", "Actinium has no stable isotope, so this crystal is radioactive."], "values": {"formation_energy_eV_per_atom": -0.502, "energy_above_hull_meV_per_atom": 0, "cohesive_energy_eV_per_atom": 3.63, "band_gap_eV": 0.0, "states_at_fermi_level_per_eV_per_atom": 0.58, "unenhanced_sommerfeld_coefficient_mJ_per_K2_per_mol_of_atoms": 1.36, "density_g_per_cm3": 6.93, "volume_Å3_per_atom": 26.08, "magnetic_order": "none", "formation_energy_with_spin_orbit_eV_per_atom": -0.508, "band_gap_with_spin_orbit_eV": 0.0, "states_at_fermi_level_with_spin_orbit_per_eV_per_atom": 0.57, "dimensions_of_bonding": 3, "is_polar": true, "nearest_neighbours_Å": {"Rh–Zn": 2.63, "Ac–Rh": 3.09, "Ca–Zn": 3.1}, "neighbours": {"Ca": "4 Zn at 3.10 Å, 3 Rh (2 at 3.22 and 1 at 3.42 Å) and 6 Ac (2 at 3.85 and 4 at 3.97 Å)", "Ac": "4 Rh at 3.09 Å, 3 Zn (2 at 3.19 and 1 at 3.47 Å) and 6 Ca (2 at 3.85 and 4 at 3.97 Å)", "Rh": "2 Zn at 2.63 Å (106° apart), 4 Ac at 3.09 Å and 3 Ca (2 at 3.22 and 1 at 3.42 Å)", "Zn": "2 Rh at 2.63 Å (106° apart), 4 Ca at 3.10 Å and 3 Ac (2 at 3.19 and 1 at 3.47 Å)"}, "lowest_mixture_of_other_formulas": [{"formula": "Ca3RhZn2", "space_group": "Pnma", "share_of_atoms": 0.375, "formation_energy_eV_per_atom": -0.379, "structure_is_from": "Alexandria"}, {"formula": "AcRh", "space_group": "P6_3/mmc", "share_of_atoms": 0.25, "formation_energy_eV_per_atom": -0.747, "structure_is_by_analogy": true}, {"formula": "Ac2Rh", "space_group": "R-3m", "share_of_atoms": 0.188, "formation_energy_eV_per_atom": -0.6, "structure_is_by_analogy": true}, {"formula": "CaZn2", "space_group": "Imma", "share_of_atoms": 0.188, "formation_energy_eV_per_atom": -0.318, "structure_is_from": "the Materials Project"}], "energy_above_that_mixture_meV_per_atom": -1}, "structure": {"cell": {"a": 4.2, "b": 4.249, "c": 11.689}, "sites": [["Ca", "2a", 0, 0, 0], ["Ac", "2b", 0.5, 0, 0.2758], ["Rh", "2a", 0, 0, 0.7072], ["Zn", "2b", 0.5, 0, 0.5722]], "relaxed_in": "r²SCAN", "before_relaxation": {"source": "a calculated one from the Alexandria database", "space_group": "Amm2", "cell": {"a": 4.232, "b": 4.267, "c": 11.664}, "sites": [["Ca", "2a", 0, 0, 0], ["Ac", "2b", 0.5, 0, 0.2774], ["Rh", "2a", 0, 0, 0.7117], ["Zn", "2b", 0.5, 0, 0.5722]]}}, "notes_on_the_results": {"notes": ["The relaxed crystal is itself among the listed phases, one from Alexandria.", "No lower state came from starting with parallel spins."]}, "run_times": {"relaxation_and_ground_state": ["The learned potential PET-MAD, first guess at the structure, which DFT may not use (4 atoms): 23 s on 4 vCPUs (Intel Xeon).", "r²SCAN single point, 4 runs (4 atoms): from 16 s (288 k-points, light settings) to 57 s (288 k-points, spin-polarised, light settings) on 4 vCPUs (Intel Xeon), summing to 2.7 min.", "r²SCAN relaxation (4 atoms, 400 k-points, 6 steps): 2.1 min on 4 vCPUs (Intel Xeon).", "r²SCAN relaxation (4 atoms, 2,112 k-points, 7 steps): 1.9 min on 16 vCPUs (Intel Xeon).", "r²SCAN single point with band energies (4 atoms, 480 k-points, bands at 351 k-points): 77 s on 4 vCPUs (Intel Xeon).", "r²SCAN single point with density of states (4 atoms, 1,500 k-points): 94 s on 4 vCPUs (Intel Xeon).", "r²SCAN+SOC single point with density of states (4 atoms, 1,500 k-points): 96 s on 16 vCPUs (Intel Xeon).", "Together these used 89 vCPU-minutes."]}}